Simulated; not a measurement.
{"formula": "RbLiS", "space_group": "P4/nmm", "property": "Seebeck coefficient against doping and temperature", "of": {"carriers": "electrons"}, "method": {"name": "Boltzmann equation at a constant relaxation time, on r²SCAN's bands with spin–orbit coupling", "program": "The DFT code and BoltzTraP2 26.3.1", "known_error": "In our only tests with gaps over 1 eV in r²SCAN, on three oxides and TiCoSb, whose gaps reach 2.2 eV, it fell short of all 14 measured coefficients, typically by a third."}, "notes": ["BoltzTraP2 interpolated the bands from 98 k-points that symmetry leaves distinct, and misses further points near the edges by about 3 meV.", "Each mass is that of one parabolic band with as many electrons and the same conductivity or Seebeck coefficient.", "The values without an axis are for grains of all orientations side by side.", "While one sign of carrier conducts, the coefficient depends on how the relaxation time changes with energy, and not on its length. The second set of values has scattering in proportion to the density of states, which in doped crystals missed measurements by more, nearly always falling short, and sometimes had the wrong sign.", "Doping only moves the Fermi level in the static crystal's bands, which is crude at 10²¹ per cm³. Phonon drag and polarons are left out, and whether the crystal can be so doped or so heated isn't calculated.", "The remaining notes are on the crystal's structure and ground state.", "The gap in r²SCAN is typically 20 to 30% too narrow, by our tests."], "caution": "Some of these results are doubtful; see the notes after them.", "structure": {"origin_choice": 2, "cell": {"a": 4.41, "c": 7.266}, "sites": [["Rb", "2c", 0.25, 0.25, 0.3407], ["Li", "2a", 0.75, 0.25, 0], ["S", "2c", 0.25, 0.25, 0.8247]], "relaxed_in": "r²SCAN", "starting_structure": "a measured one from the Crystallography Open Database"}, "values": {"net_doping_per_cm3": [1e+18, 1e+19, 1e+20, 1e+21], "seebeck_coefficient_microvolt_per_K": {"300 K": [-361, -175, -52, null], "600 K": [-452, -259, -98, null], "900 K": [-510, -315, -142, null]}, "seebeck_coefficient_with_scattering_by_density_of_states_microvolt_per_K": {"300 K": [-310, -132, -28, null], "600 K": [-399, -208, -56, null], "900 K": [-450, -255, -81, null]}, "seebeck_coefficient_by_axis_microvolt_per_K": {"a": {"300 K": [-360, -174, -50, null], "600 K": [-451, -257, -97, null], "900 K": [-510, -315, -146, null]}, "c": {"300 K": [-362, -176, -54, null], "600 K": [-454, -261, -100, null], "900 K": [-510, -314, -138, null]}}, "conductivity_over_relaxation_time_1e18_per_ohm_m_s": {"300 K": [0.077, 0.76, 6.8, null], "600 K": [0.073, 0.72, 6.6, null], "900 K": [0.068, 0.67, 6.1, null]}, "conductivity_over_relaxation_time_by_axis_1e18_per_ohm_m_s": {"a": {"300 K": [0.071, 0.7, 6.1, null], "600 K": [0.067, 0.66, 5.9, null], "900 K": [0.062, 0.61, 5.5, null]}, "c": {"300 K": [0.089, 0.88, 8.2, null], "600 K": [0.086, 0.85, 8.0, null], "900 K": [0.081, 0.8, 7.3, null]}}, "fermi_level_above_the_conduction_band_bottom_eV": {"300 K": [-0.04, 0.03, 0.2, null], "600 K": [-0.14, -0.01, 0.19, null], "900 K": [-0.27, -0.08, 0.16, null]}, "conductivity_mass_in_electron_masses": {"300 K": [0.37, 0.37, 0.41, null], "600 K": [0.39, 0.39, 0.43, null], "900 K": [0.41, 0.42, 0.46, null]}, "seebeck_mass_in_electron_masses": {"300 K": [0.35, 0.36, 0.38, null], "600 K": [0.36, 0.36, 0.38, null], "900 K": [0.38, 0.38, 0.41, null]}, "highest_power_factor_over_relaxation_time_1e10_W_per_m_K2_s": {"300 K": 2.4, "600 K": 8.2, "900 K": 18}, "doping_at_that_power_factor_per_cm3": {"300 K": 2e+19, "600 K": 6e+20, "900 K": 7e+20}, "seebeck_coefficient_at_that_power_factor_microvolt_per_K": {"300 K": -130, "600 K": -56, "900 K": -80}, "with_a_coefficient_of_at_least_100_microvolt_per_K": {"highest_power_factor_over_relaxation_time_1e10_W_per_m_K2_s": {"600 K": 6.7, "900 K": 13}, "doping_at_that_power_factor_per_cm3": {"600 K": 5e+19, "900 K": 2e+20}, "seebeck_coefficient_at_that_power_factor_microvolt_per_K": {"600 K": -136, "900 K": -100}}, "gap_of_these_bands_eV": 3.39}, "ground_state": {"method": "r²SCAN", "program": "dft", "energy_above_hull_meV_per_atom": 0, "magnetic_order": "none"}, "notes_on_the_results": {"notes": ["The bands have a gap of 3.39 eV, against a gap of 3.42 eV without spin–orbit coupling.", "Within 0.3 eV of their bottom, the conduction bands have minima at Γ (one valley).", "A null Seebeck coefficient at one doping is where the Fermi level would lie over 0.5 eV beyond the gap, which wasn't calculated.", "The highest power factor is sought among the dopings of 10¹⁷ to 10²¹ per cm³ that give the coefficient the carriers' own sign, and leave the Fermi level within 0.5 eV of the gap. At 600 and 900 K it is still rising at one of those limits. At 600 and 900 K its coefficient is under 100 μV/K in size, so the carriers' own conduction of heat would leave a poor thermoelectric.", "The remaining notes are on the crystal's structure and ground state.", "Learned potentials relaxed some other structures of this formula and put them higher, and DFT didn't calculate them, so one may still be lower."]}, "run_times": {"this_property": ["r²SCAN+SOC single point with band energies, 2 runs (6 atoms, 64 k-points): 6 s (bands at 40 k-points) and 8 s (bands at 65 k-points) on 16 vCPUs (AMD EPYC).", "r²SCAN+SOC single point with band energies (6 atoms, 64 k-points, bands at 21 k-points): 10 s on 4 vCPUs (AMD EPYC).", "BoltzTraP2, band interpolation and Boltzmann transport (6 atoms, 7 bands, 98 irreducible k-points): 6 s on 4 vCPUs (AMD EPYC).", "BoltzTraP2, band interpolation and search for valleys (6 atoms, 7 bands, 98 irreducible k-points): 4 s on 4 vCPUs (AMD EPYC).", "Together these used 5.1 vCPU-minutes."]}}